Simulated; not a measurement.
{"formula": "Ba5Ga3", "space_group": "I4/mcm", "property": "electric field gradients and quadrupole couplings", "method": {"name": "r²SCAN", "program": "dft", "known_error": "In our tests on 74 crystals, none a known magnet or with a U, 83 quadrupole couplings lay typically 10% from the measured ones, but small ones can be far off, and in four salts with nearly degenerate d orbitals Fe's Mössbauer splittings were mostly 1.6 to 3 times too large."}, "notes": ["The gradients are for atoms at rest. Vzz is the tensor's principal value of largest size. A coupling is the size of eQVzz/h, for the isotope's tabulated quadrupole moment Q (Stone, IAEA, INDC(NDS)-0833, 2021). A site's number counts its element's sites in the structure's order.", "The gradients are those of the magnetic state, whose order, uneven filling of the orbitals or slight distortion can give a site a gradient or an asymmetry that the structure's symmetry forbids. Where it makes a site's atoms differ, the largest is given. An NQR line leaves out the hyperfine field of that order, which would split it."], "caution": "Some of these results are doubtful; see the notes after them.", "values": {"sites": {"Ba1": {"Vzz_1e21_V_per_m2": 8.23, "asymmetry": 0.0, "isotope": "137Ba", "quadrupole_coupling_size_MHz": 47.0, "highest_NQR_line_MHz": 23.5}, "Ba2": {"Vzz_1e21_V_per_m2": -3.11, "asymmetry": 0.58, "isotope": "137Ba", "quadrupole_coupling_size_MHz": 17.7, "highest_NQR_line_MHz": 9.35}, "Ga1": {"Vzz_1e21_V_per_m2": -0.21, "asymmetry": 0.0, "Vzz_axis": "along c", "isotope": "69Ga", "quadrupole_coupling_size_MHz": 0.87, "highest_NQR_line_MHz": 0.435}, "Ga2": {"Vzz_1e21_V_per_m2": -7.45, "asymmetry": 0.09, "Vzz_axis": "at right angles to c (towards a neighbouring Ga)", "isotope": "69Ga", "quadrupole_coupling_size_MHz": 30.8, "highest_NQR_line_MHz": 15.4}}}, "structure": {"cell": {"a": 8.66, "c": 17.319}, "sites": [["Ba", "4c", 0, 0, 0], ["Ba", "16l", 0.1846, 0.6846, 0.1446], ["Ga", "4a", 0, 0, 0.25], ["Ga", "8h", 0.4001, 0.9001, 0]], "relaxed_in": "r²SCAN", "starting_structure": "a guess, made by putting other elements into another crystal's structure, and relaxing or resizing it with learned potentials"}, "ground_state": {"method": "r²SCAN", "program": "dft", "energy_above_hull_meV_per_atom": 24, "magnetic_order": "ferromagnetic"}, "notes_on_the_results": {"notes": ["At Ga1, a coarser mesh of k-points changes the gradient by 16%.", "By Löwdin's projections, Ga1's p orbital along the axis of Vzz holds 0.82 electrons, and the two across it 0.80 each on average; Ga2's p orbital along the axis of Vzz holds 0.85 electrons, and the two across it 0.74 each on average. These counts move charge from anions to cations, so they compare only between sites with like neighbours, and to about 0.03 electron. In our tests an imbalance of under 0.2 electron followed the gradient poorly.", "At Ba1 and Ba2, a coarser mesh of k-points may change the gradient by up to a quarter, or by 0.04 × 10²¹ V/m² where it is small.", "The remaining notes are on the crystal's structure and ground state.", "DFT often gives a metal weak moments that the real one lacks, so this one's may not be real."]}, "run_times": {"this_property": ["r²SCAN single point with electric field gradients, 2 runs (16 atoms, spin-polarised): 74 s (147 k-points) and 97 s (288 k-points) on 16 vCPUs (AMD EPYC).", "r²SCAN single point (16 atoms, 128 k-points, spin-polarised): 76 s on 16 vCPUs (AMD EPYC).", "Together these used 66 vCPU-minutes."]}}